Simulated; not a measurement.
{"formula": "TiAl", "space_group": "P4/mmm", "property": "dilute substitutional solute", "of": {"solute": "Y"}, "method": {"name": "r²SCAN supercell, relaxed in a fixed cell and corrected for its strain", "program": "dft", "known_error": "In pure non-magnetic metals, plain r²SCAN missed 22 measured heats of solution by 0.13 eV on average and up to 0.5, 32 changes of volume by 0.6 Å³ and up to 3.8, with transition metals' the worst, and 18 bindings with a vacancy by 0.07 eV and up to 0.2, and all three heats at saturation were 0.3 to 0.7 eV too high; no compound was checked; no magnet was checked in this functional."}, "notes": ["Those differ slightly, which adds to the error of any difference between the runs, and can by itself fail a check.", "One atom of Y took the place of one of Ti in an antiferromagnetic supercell of 48 atoms that repeats every 9.4 Å, and the atoms were relaxed in the fixed cell.", "No site between the atoms was calculated. Each relaxation kept its starting symmetry, so a lower form with less would have been missed. Zero-point motion and the entropy of vibrations are left out."], "caution": "The crystal's structure or ground state is in some doubt; see the notes after the results.", "values": {"heat_of_solution_from_its_element_eV": null, "heat_of_solution_at_saturation_eV": null, "change_of_volume_Å3_per_solute_atom": null}, "structure": {"cell": {"a": 2.81, "c": 4.075}, "sites": [["Ti", "1a", 0, 0, 0], ["Al", "1d", 0.5, 0.5, 0.5]], "relaxed_in": "r²SCAN", "starting_structure": "a calculated one from the Materials Project"}, "ground_state": {"method": "r²SCAN", "program": "dft", "energy_above_hull_meV_per_atom": 0, "magnetic_order": "antiferromagnetic", "kind_of_order_is_decided_in_this_method": false}, "notes_on_the_results": {"notes": ["With the Y on Al, which might be the cheapest site, the cell gave no energy. The calculation didn't finish. So the numbers below are only as calculated, and none counts as a value.", "Its heat of solution on Ti is 0.66 eV, counted from hcp Y (space group P6_3/mmc, ferromagnetic in r²SCAN, unlike the real metal; the moments lower it by about 40 meV per atom). That is for the growth of the host that favours the solute most, with a chemical potential, counted from the element at 0 K, of −0.37 eV for Ti, in equilibrium with solid Ti₂Al₃ (structure by analogy). At saturation the heat on Ti is 1.14 eV, with chemical potentials, counted from the elements at 0 K, of −0.26 eV for Y and −0.15 eV for Ti, in equilibrium with solid Ti₃Al from the Materials Project and solid YAl₂ from the Materials Project. The higher that is, the less dissolves.", "Relaxing moves the nearest atoms: 4 Ti by 0.09 Å outwards on average; 8 Al by 0.09 Å outwards on average. By the cell's stress and the host's bulk modulus, each atom of Y would swell the crystal by 14.6 Å³, or 91% of a mean atom's volume. For the fixed cell's strain, 0.06 eV has been taken off its energy there. For so large a misfit, larger cells changed the heats by up to 0.2 eV in our tests. The Y has a moment of 0.17 μB. A real solute's may fluctuate or be screened, which this calculation can't show, and its size and heat depend on it. The cell has a net moment of 1.97 μB, along the solute's.", "The remaining notes are on the crystal's structure and ground state.", "The magnetic order is undecided, since the lowest states are too close to rank with confidence. Only some starts reach its moments, and DFT often gives such a metal moments that the real one lacks, so this one's may not be real."]}, "run_times": {"this_property": ["Choice of a supercell: 3 s on 16 vCPUs (AMD EPYC).", "r²SCAN single point, 4 runs (spin-polarised): from 29 s (4 atoms, 2,520 k-points) to 5.7 min (48 atoms, 210 k-points) on 16 vCPUs (AMD EPYC), summing to 7.2 min.", "r²SCAN relaxation in a fixed cell, 2 runs (48 atoms, 3×3×3 k-mesh, spin-polarised): 74 s (4 steps) and 91 s (5 steps) on 16 vCPUs (AMD EPYC).", "r²SCAN relaxation in a fixed cell, with its SCF unconverged (48 atoms, 3×3×3 k-mesh, spin-polarised, 1 step): 24 min on 16 vCPUs (AMD EPYC).", "r²SCAN relaxation in a fixed cell (48 atoms, 3×3×3 k-mesh, spin-polarised, 6 steps): 43 min on 32 vCPUs (AMD EPYC).", "r²SCAN single point, unfinished (48 atoms, 210 k-points, spin-polarised): 5.0 h on 16 vCPUs (AMD EPYC).", "Together these used 112 vCPU-hours.", "Its runs, timed or not, include those on the perfect crystal, but not any shared ones behind its elements' energies and its competing phases."]}}